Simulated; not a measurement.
{"material": "amorphous Fe₆₇Si₂₀Hf₁₃", "nominal_atomic_percent": {"Fe": 67.0, "Hf": 13.0, "Si": 20.0}, "how_its_cells_were_made": "The learned potential PET-OMat-S 1.0 cooled 4 melts of about 100 atoms (starting temperature 1900 to 2100 K) at 21 to 23 K/ps, with its pressure corrected to DFT's, to 45% of their starting temperature, and then to 300 K in a few ps. VASP, in r²SCAN at one k-point, with collinear spin from a ferromagnetic start, then relaxed each glass's atoms and volume at 0 K. So fast a quench leaves more disorder than a real glass has, and the composition may really crystallise or unmix.", "cell": "Number 1 of 4. One cell's values scatter about the glass's.", "atoms_in_the_cell": {"Fe": 67, "Hf": 13, "Si": 20}, "structure": {"method": "A learned potential's quench, relaxed in r²SCAN by VASP.", "cubic_cell_side_angstrom": 10.954, "positions_angstrom": {"Fe": [[6.53, 7.61, 6.6], [0.79, 1.83, 3.75], [7.83, 8.78, 10.31], [3.22, 4.64, 8.02], [3.59, 10.69, 5.9], [4.64, 9.09, 7.56], [2.5, 5.59, 6.02], [6.5, 2.49, 9.86], [0.35, 6.21, 5.18], [7.26, 9.69, 7.77], [1.11, 3.58, 5.95], [0.05, 6.11, 0.26], [10.51, 8.7, 6.99], [9.17, 5.02, 1.45], [9.43, 4.8, 5.56], [5.35, 5.43, 6.93], [10.3, 1.62, 7.89], [6.86, 8.2, 4.25], [7.32, 8.56, 1.96], [8.21, 4.15, 3.6], [7.53, 0.43, 5.25], [6.8, 6.57, 0.15], [3.11, 8.38, 1.34], [10.67, 1.43, 10.41], [5.7, 4.48, 0.69], [4.39, 5.89, 2.08], [9.55, 10.08, 0.49], [7.19, 5.74, 5.06], [8.59, 7.84, 8.24], [2.02, 4.94, 10.14], [5.47, 8.61, 0.56], [7.67, 1.8, 7.39], [8.08, 0.25, 9.44], [10.24, 10.28, 8.93], [5.51, 3.16, 7.7], [9.5, 2.37, 2.5], [3.04, 1.72, 4.58], [5.62, 0.58, 7.63], [4.9, 6.01, 4.45], [6.96, 3.39, 5.64], [5.36, 1.61, 5.46], [1.96, 8.44, 6.23], [5.9, 7.57, 9.01], [1.81, 7.43, 10.36], [9.01, 7.08, 3.66], [4.13, 3.79, 5.66], [5.31, 1.81, 0.94], [1.18, 3.21, 8.81], [3.2, 10.57, 8.59], [10.24, 4.26, 9.85], [8.57, 1.37, 0.6], [0.58, 8.27, 1.73], [10.49, 8.24, 10.01], [4.32, 8.83, 4.75], [0.18, 0.75, 1.7], [4.08, 6.33, 10.66], [9.22, 7.52, 1.24], [7.29, 1.5, 3.15], [3.16, 7.0, 8.38], [7.84, 4.35, 10.46], [5.74, 10.18, 9.66], [4.04, 10.73, 0.58], [8.59, 9.15, 5.51], [2.46, 1.82, 10.6], [4.07, 3.5, 9.9], [0.11, 6.14, 2.75], [3.39, 3.88, 1.13]], "Hf": [[0.46, 6.24, 8.05], [1.44, 10.12, 10.95], [9.14, 10.32, 3.12], [2.01, 10.28, 3.26], [9.48, 2.15, 5.25], [5.13, 10.87, 3.18], [0.66, 3.48, 1.13], [3.13, 2.01, 7.32], [2.5, 7.29, 3.81], [7.89, 5.09, 7.81], [5.39, 3.47, 3.29], [2.44, 4.28, 3.62], [0.83, 0.08, 6.09]], "Si": [[6.85, 6.1, 2.62], [10.24, 3.8, 7.45], [1.39, 8.92, 8.47], [3.78, 8.74, 9.92], [7.44, 3.19, 1.51], [6.89, 10.68, 0.91], [9.15, 10.89, 6.93], [10.7, 4.05, 3.74], [4.52, 1.26, 9.62], [9.0, 6.36, 10.04], [9.06, 6.96, 6.14], [2.89, 1.69, 2.1], [5.95, 9.95, 5.77], [5.03, 8.0, 2.78], [8.79, 2.54, 9.36], [1.25, 0.76, 8.78], [0.05, 8.56, 4.44], [2.14, 6.04, 1.38], [5.68, 5.08, 9.32], [4.07, 7.23, 6.27]]}}, "density": {"method": "The volume that VASP's r²SCAN gave after the learned potential's quench.", "known_error": "Against 31 measured amorphous metals it was 3% high on average, and its root-mean-square error in a change was 9%.", "g_per_cm3": 8.37}}